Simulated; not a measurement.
{"formula": "KBaInF6", "space_group": "P-31c", "property": "effective masses", "method": {"name": "r²SCAN without spin–orbit coupling or phonons, as the bare bands' conductivity masses, averaged over each edge's carriers at 300 K", "program": "The DFT code and BoltzTraP2 26.3.1", "known_error": "We have no test on bands as narrow as its holes', whose masses depend strongly on the functional, and whose real carriers often hop as small polarons, while in our tests the electrons' masses of 12 semiconductors were 8% off HSE06's."}, "notes": ["A carrier's mass is the harmonic mean over directions.", "The distance to the next band is the least at one k-point, among the states within 0.1 eV of the edge.", "Coordinates of k are in the reciprocal axes of the conventional cell.", "The remaining notes are on the crystal's structure and ground state.", "The gap of a halide in r²SCAN is typically 25 to 35% too narrow, by our tests."], "caution": "Some of these results are doubtful; see the notes after them.", "values": {"electron_mass_mₑ": 0.61, "electron_masses_by_direction_mₑ": {"in the ab plane": 0.63, "along c": 0.59}, "electron_density_of_states_mass_mₑ": 0.61, "effective_density_of_conduction_states_at_300_K_per_cm3": 1.2e+19, "conduction_bottom_at": "Γ", "distance_to_the_next_conduction_band_eV": 1.36, "hole_mass_mₑ": 9.7, "hole_masses_by_direction_mₑ": {"in the ab plane": 17, "along c": 5.2}, "hole_density_of_states_mass_mₑ": 23, "effective_density_of_valence_states_at_300_K_per_cm3": 2.8e+21, "valence_top_at": "near k = (0.64, −0.31, 0.33)", "distance_to_the_next_valence_band_eV": 0.0}, "structure": {"cell": {"a": 6.526, "c": 8.8}, "sites": [["K", "2b", 0, 0, 0], ["Ba", "2c", "1/3", "2/3", 0.25], ["In", "2d", "2/3", "1/3", 0.25], ["F", "12i", 0.0614, 0.395, 0.6256]], "relaxed_in": "r²SCAN", "starting_structure": "a calculated one from the Alexandria database"}, "ground_state": {"method": "r²SCAN", "program": "dft", "energy_above_hull_meV_per_atom": 85, "magnetic_order": "none"}, "notes_on_the_results": {"notes": ["HSE06 puts the valence top at Γ, so the holes' masses may differ from these."]}, "run_times": {"this_property": ["r²SCAN single point with band energies, 5 runs (18 atoms, 48 k-points): from 9 s (bands at 32 k-points) to 25 s (bands at 320 k-points) on 16 vCPUs (Intel Xeon), summing to 86 s.", "r²SCAN single point with band energies (18 atoms, 48 k-points, bands at 1 k-point): 28 s on 4 vCPUs (Intel Xeon).", "BoltzTraP2, band interpolation and Boltzmann transport (18 atoms, 14 bands, 397 irreducible k-points): 7 s on 4 vCPUs (Intel Xeon).", "Together these used 25 vCPU-minutes."]}}